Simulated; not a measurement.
{"property": "core-level binding energies and their shifts (XPS)", "surface": "Si(100)-(2×1), with one OH and one H on each dimer, and every OH on the same side of the row", "species": "InMe3 (trimethylindium), adsorbed whole. Its In is bonded to 1 O of the surface.", "structure_from": "r²SCAN+rVV10 in our DFT code relaxed it, after a search with a learned potential. It's the lowest structure found in which the adsorbate stays whole, and its reactions, which may lead lower, weren't searched for. In that functional it lies at -0.91 eV from the clean slab and the free adsorbate.", "series": ["Core levels after adsorption of the compounds MMe3 on Si(100)-(2×1), with one OH and one H on each dimer, and every OH on the same side of the row, changing the central atom M", "Core levels after adsorption of InMe3 on the hydroxylated (100) faces of Si and Ge, changing the share of Ge", "Core levels after adsorption of InMe3 on Si(100), changing how the surface is ended"], "slab": "The slab was cut from the bulk crystal, with 7 atomic layers and an H-capped back. The lowest 2 layers and their H are held. The best arrangements from annealing with the learned potential PET-MAD-S were at most 0.01 eV lower in DFT. Here its cell has 56 Si, 33 H, 4 O, In and 3 C in all, on 1.18 nm², which makes 0.85 of the added species per nm². The clean face is metastable, as a rearranged form of a slab of 84 atoms lies about 0.8 eV lower in r²SCAN+rVV10.", "definition": "A binding energy is the energy that takes one electron out of that atom's core shell, with the other electrons relaxed and the nuclei held, as in the main line of an X-ray photoelectron spectrum (XPS). It counts from the clean face's vacuum level, with the substrate's own lines held where they are on the clean face, as spectra are aligned in practice. A measured spectrum counts from the sample's Fermi level, and so lies several eV lower, so it's the distances between the lines here, the substrate's included, that compare with one. A shift is this line less the other, so that a positive one is a higher binding energy. Its initial-state part is the change in the depth of the shell's Kohn–Sham level without a hole, and its final-state part is the rest, which is negative where the hole is better screened. Satellites, multiplets and vibrations are left out.", "method": "Plane-wave PAW DFT in VASP 6.6.1, in r²SCAN, HSE06 and PBEsol, all on that one structure, with a cutoff of 450 eV, real-space projectors, Gaussian smearing of 0.05 eV, a shifted 2×2 mesh, and the Coulomb kernel cut off across the vacuum. The PAW files are Si_GW, H, O, In_d and C. Each energy is the difference of two self-consistent total energies, with and without the hole (ΔSCF). The hole is spherical and has no spin, and the rest of the core is frozen. The runs have no spin. The electron leaves the slab. Our own classical correction turns the thin slab, with a hole in every cell, into a thick solid with one hole. It treats the hole as a charge in a layered dielectric (after Komsa and Pasquarello, Phys. Rev. Lett. 110, 095505, 2013), whose permittivity is the slab's own answer to a field in r²SCAN. With a hole the bands' fillings are held, with few or no empty bands, so VASP's warnings of too few bands and of their order are expected. The energy is minimised until a step gains under 3 meV, or for at most 16 steps (twice, if those still gain over 30), in PBEsol from the ground state's orbitals, and then in each other functional from the last one's. That aims at the state which grows out of the ground state, though where the hole pulls an empty level down, electrons can drift into it. HSE06 took one point of that mesh, plus r²SCAN's change from there to the whole mesh. Charges are Bader's, from critic2, and count the hole's own. They're only a rough guide to a shift, since a hole makes its atom's basin swell, and the border between two atoms of one element moves easily. So a species' gain of Bader electrons overstates what the hole draws from the slab, most of all where its atom is bonded to the surface. A bond here is a distance within about 0.4 Å of the sum of two covalent radii.", "scale": "The calculation gives only differences, so each functional is made to match one measured line of each element, which no shift depends on: In 3d5/2 at 443.9 eV from the Fermi level in indium (as given by the X-Ray Data Booklet), with HSE06 made to match r²SCAN on InMe3 gas instead; C 1s at 290.84 eV in CH4 gas (as given by Wang and Chong, 2025); O 1s at 539.9 eV in H2O gas (as given by Ozaki et al., 2016); Si 2p3/2 at 107.1 eV in SiH4 gas (our estimate from the 107.3 eV that Ozaki et al., 2016 give for Si 2p, which we take for the doublet's centre). ", "known_errors": "Our lab check was on bare and ended faces of Si, Ge, diamond and SiC, small organic molecules on Si and Ge, and bare III–V faces. r²SCAN missed 31 measured shifts between two lines of one element in one sample by 0.12 eV on average, or 25% of their mean size (HSE06 by 0.12 eV and PBEsol by 0.14 eV), and by 0.6 at most, and had the right sign in 24 of the 25 of 0.2 eV or more. It missed 6 distances between lines of unlike elements by 0.17 eV on average, or 0.06% (HSE06 by 0.16 eV and PBEsol by 0.24 eV), and by 0.3 at most. In a change of those from one species or surface to another it missed by 0.23 eV, or 25% of the changes' mean size. That met our own marks. It had no case like this one, with such a species on this sort of substrate, so these values' errors may be larger. The scale of In is set in a metallic crystal, and carries over to other materials less well. On such scales r²SCAN's binding energies of gases were off from measurements by -0.1 to +0.1 eV for Sn, -1.2 to -0.3 eV for Ti, -1.1 to -0.3 eV for Cr, +0.3 to +0.4 eV for Fe and +0.2 to +0.9 eV for Co (at most 0.3%), and no other element was tested. A distance between such a line and another element's has that error too, and shifts between like compounds should be surer. On the molecules by which we chose the PAW files, r²SCAN's shifts differed on average from those of all-electron PySCF, whose whole core relaxes, by 0.04 eV for In (2%; 3 molecules; 0.08 eV in the final-state part alone), 0.05 eV for C (1%; 10 molecules; 0.03 eV in the final-state part alone), 0.03 eV for O (2%; 8 molecules; 0.05 eV in the final-state part alone) and 0.18 eV for Si (7%; 6 molecules; 0.11 eV in the final-state part alone). In tests on a few insulators and semiconductors, a line moved by 0.03 eV on average and 0.16 at most with the holes twice as far apart, at the same coverage (21 holes, in PBEsol); by 0.03 eV on average and 0.10 at most with a thicker slab (9 holes, in PBEsol); by 0.01 eV on average and 0.08 at most with a finer k-mesh (15 holes, in PBEsol); by 0.03 eV on average and 0.13 at most with a cutoff of 600 eV and exact projectors (9 holes, in r²SCAN). No shift of a surface species from a free molecule was checked against measurements, and such a one also has the error of the face's vacuum level. The lines are for this coverage, and include the field of the species in the other cells. In three PBEsol tests outside metals, a quarter of the coverage moved a line by 0.14 to 0.37 eV, or 14 to 27% of the species' change to the vacuum level. A line also depends on its structure: bonds 0.02 Å shorter moved one molecule's Hf 4f by 0.22 eV.", "substrate": {"about": "Its own lines are of a hole on one atom near the clean slab's middle, which is only 6 Å under its outermost atoms, moved by their initial-state shifts to the mean of that element's atoms there.", "binding_energy_eV": {"Si 2p3/2": {"r²SCAN": 103.57, "HSE06": 103.68, "PBEsol": 103.71}}, "standard_deviation_of_those_atoms'_levels_in_r²SCAN_eV": {"Si": 0.15}, "electronic_permittivity_in_the_slab's_middle_in_r²SCAN": 11.3, "change_of_the_vacuum_level_from_the_clean_face's_in_r²SCAN_eV": 0.33}, "lines": [{"line": "In 3d5/2", "atom": "In1", "which_is": "In in InMe3, bonded to 3 C, and to O of the surface", "atoms_like_it_with_itself": 1, "bond_lengths_ang": {"C": [2.17, 2.18, 2.2], "surface O": [2.36]}, "height_over_the_clean_face's_outermost_heavy_atom_ang": 1.9, "binding_energy_eV": {"r²SCAN": 448.42, "HSE06": 448.42, "PBEsol": 448.38}, "shifts": [{"from": "free InMe3's In bonded to 3 C", "eV": {"r²SCAN": -2.08, "HSE06": -2.08, "PBEsol": -2.12}, "initial-state_part_in_r²SCAN_eV": -0.72, "final-state_part_in_r²SCAN_eV": -1.36}], "in_r²SCAN": {"bader_charge_without_and_with_the_hole_e": [1.26, 1.63], "species'_gain_of_bader_electrons_with_the_hole": 0.11, "correction_for_the_hole's_images_already_included_eV": 3.18}}, {"line": "C 1s", "atom": "C2", "which_is": "C in InMe3, bonded to 3 H and In", "atoms_like_it_with_itself": 3, "bond_lengths_ang": {"H": [1.09, 1.09, 1.09], "In": [2.18]}, "height_over_the_clean_face's_outermost_heavy_atom_ang": 1.1, "binding_energy_eV": {"r²SCAN": 287.5, "HSE06": 287.55, "PBEsol": 287.58}, "shifts": [{"from": "free InMe3's C bonded to 3 H and In", "eV": {"r²SCAN": -1.85, "HSE06": -1.84, "PBEsol": -1.89}, "initial-state_part_in_r²SCAN_eV": -0.43, "final-state_part_in_r²SCAN_eV": -1.42}], "in_r²SCAN": {"bader_charge_without_and_with_the_hole_e": [-0.38, -1.2], "species'_gain_of_bader_electrons_with_the_hole": 0.08, "range_of_the_like_atoms'_initial-state_shifts_from_this_one_eV": [-0.02, 0.17], "correction_for_the_hole's_images_already_included_eV": 3.07}}, {"line": "O 1s", "atom": "O3", "which_is": "surface O bonded to H and Si, and to In of the species", "atoms_like_it_with_itself": 1, "bond_lengths_ang": {"H": [0.97], "Si": [1.69], "species In": [2.36]}, "hydrogen_bonds": ["donated to O, 2.10 Å from the H"], "height_over_the_clean_face's_outermost_heavy_atom_ang": 0.0, "binding_energy_eV": {"r²SCAN": 536.83, "HSE06": 536.79, "PBEsol": 536.76}, "in_r²SCAN": {"bader_charge_without_and_with_the_hole_e": [-1.49, -0.92], "correction_for_the_hole's_images_already_included_eV": 2.76}}], "agreement_of_the_functionals": {"shifts_whose_sign_they_agree_on": 2, "shifts_whose_sign_they_disagree_on": 0, "their_mean_span": "0.05 eV, or 2% of the shifts' mean size"}, "clean_face's_top_atoms'_binding_energies_in_r²SCAN_eV": ["O bonded to H and Si, 0.0 Å deep: 536.60"], "structure": {"about": "In Å, with z along the outward normal. The atoms with lines are numbered, and the rest of the species and the slab's nearest atoms follow.", "cell_ang": [[10.872, 0.0, 0.0], [0.0, 10.872, 0.0], [0.0, 0.0, 25.0]], "atoms": ["In1 0.00 0.00 0.00", "C2 -2.00 0.44 -0.76", "O3 1.22 0.66 -1.91", "C 1.10 1.40 1.24", "H 0.73 1.40 2.27", "H 1.00 2.41 0.85", "H 2.16 1.13 1.26", "C 0.67 -2.09 -0.09", "H 0.87 -2.41 -1.12", "H -0.02 -2.82 0.35", "H 1.61 -2.18 0.45", "H -2.74 -0.29 -0.43", "H -2.32 1.44 -0.45", "H -1.98 0.42 -1.86", "H 1.83 1.39 -1.70", "Si 1.49 -0.01 -3.44", "H -1.41 -2.25 -1.19", "H 8.97 3.34 -2.00", "H 0.78 -4.91 -2.01", "H 6.15 0.58 -2.00", "H 3.53 -2.08 -2.00", "O -1.99 -2.64 -1.87", "O 3.37 2.81 -1.93", "Si 0.42 -4.51 -3.40", "Si -1.33 -2.84 -3.38", "Si 2.37 1.72 -4.76", "Si 3.15 -1.76 -3.40", "Si 7.64 1.88 -4.59", "Si -0.39 -0.97 -4.52", "Si 5.84 0.95 -3.41"]}, "run_times": ["the ground state of a slab in VASP, in PBEsol and then r²SCAN, with its answer to a field (97 atoms): 797 s on 16 vCPUs (AMD EPYC).", "the ground state of a slab in VASP, in PBEsol and then r²SCAN and then HSE06 (97 atoms): 508 s on 16 vCPUs (AMD EPYC).", "a core hole of a slab in VASP, in PBEsol and then r²SCAN, 3 runs (97 atoms): 271 to 433 s each on 16 vCPUs (AMD EPYC, Intel Xeon).", "a core hole of a slab in VASP, in PBEsol and then r²SCAN and then HSE06, 3 runs (97 atoms): 329 to 386 s each on 16 vCPUs (AMD EPYC, Intel Xeon)."]}